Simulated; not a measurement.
{"formula": "K2LaPuS4", "space_group": "P2/m", "property": "effective masses", "method": {"name": "r²SCAN+rVV10 without spin–orbit coupling or phonons, as the bare bands' conductivity masses, averaged over each edge's carriers at 300 K", "program": "The DFT code and BoltzTraP2 26.3.1"}, "notes": ["A carrier's mass is the harmonic mean over directions.", "The distance to the next band is the least at one k-point, among the states within 0.1 eV of the edge.", "A density-of-states mass is that of one band with both spins which would hold as many carriers.", "The moments are held in their order, which a real crystal may have lost at 300 K. Another order, even of nearly the same energy, can halve or double a heavy mass.", "Values are capped at 50 mₑ. A heavier mass is only rough, and the interpolation's noise can make it far too light.", "In reality an actinide's 5f bands are much changed by spin–orbit coupling and by correlation, which are left out, so the figures for any edge that is made of them are only a rough guide.", "Coordinates of k are in the reciprocal axes of the conventional cell.", "The remaining notes are on the crystal's structure and ground state.", "A partly filled 5f shell has several states in r²SCAN, and a calculation can end in one that is up to 0.1 eV per atom above the lowest, with another gap and another ranking of the magnetic orders.", "r²SCAN puts the filled 5f levels of plutonium too high and the empty ones too low, so the real gap may be much wider than r²SCAN's.", "With spin–orbit coupling a gap in r²SCAN+rVV10 is usually too narrow, so it needn't be nearer the real one than the gap without.", "r²SCAN+rVV10 can choose the wrong magnetic order, or give one to a crystal that really has none."], "caution": "Some of these results are doubtful; see the notes after them.", "values": {"electron_mass_mₑ": 8.8, "electron_masses_by_direction_mₑ": {"along b": 3.3, "at 7° from the normal to the bc plane": 39, "at 7° from c": "over 50"}, "electron_density_of_states_mass_mₑ": 7.0, "effective_density_of_conduction_states_at_300_K_per_cm3": 4.6e+20, "conduction_bottom_at": "zone-boundary point k = (0, 0.5, 0.5)", "distance_to_the_next_conduction_band_of_its_spin_eV": 0.15, "distance_to_the_conduction_bottom_of_the_other_spin_eV": 0.77, "hole_mass_mₑ": 4.0, "hole_masses_by_direction_mₑ": {"along b": 1.8, "at 2° from a": 6.5, "at 2° from the normal to the ab plane": 38}, "hole_density_of_states_mass_mₑ": 4.1, "effective_density_of_valence_states_at_300_K_per_cm3": 2e+20, "valence_top_at": "zone-boundary point k = (0.5, 0.5, −0.5)", "distance_to_the_next_valence_band_of_its_spin_eV": 0.0, "distance_to_the_valence_top_of_the_other_spin_eV": 1.6}, "structure": {"cell": {"a": 7.266, "b": 4.221, "c": 7.64, "beta": 108.6}, "sites": [["K", "1a", 0, 0, 0], ["K", "1e", 0.5, 0.5, 0], ["La", "1f", 0, 0.5, 0.5], ["Pu", "1g", 0.5, 0, 0.5], ["S", "2m", 0.2437, 0, 0.711], ["S", "2n", 0.2713, 0.5, 0.2927]], "relaxed_in": "r²SCAN+rVV10", "starting_structure": "a calculated one from the Alexandria database"}, "ground_state": {"method": "r²SCAN+rVV10", "program": "dft", "energy_above_hull_meV_per_atom": 3, "magnetic_order": "ferromagnetic", "kind_of_order_is_decided_in_this_method": false}, "notes_on_the_results": {"notes": ["Electrons, whose edge lies at the zone-boundary point k = (0, 0.5, 0.5): 3.27 mₑ along b, 39.2 at 7° from the normal to the bc plane and 98 at 7° from c, with a harmonic mean of 8.78. Their density-of-states mass, that of one band with both spins which would hold as many carriers as all their valleys do, is 6.99 mₑ. At the edge's own wavevector, the next band of its spin lies 0.20 eV higher. Among the states within 0.1 eV of the edge, that vertical distance falls to about 0.15 eV. The other spin's edge lies about 0.77 eV higher.", "HSE06 puts the conduction bottom at zone-boundary point k = (0.5, 0.5, −0.5), so the electrons' masses may differ from these.", "HSE06 puts the valence top at Γ, so the holes' masses may differ from these.", "The gap of these bands, 0.76 eV, is well under HSE06's, 2.22, so their edges may be other states than the real ones, or have other shapes.", "The remaining notes are on the crystal's structure and ground state.", "The ground state's moments on plutonium are the spins alone, without the orbital moments that spin–orbit coupling brings. The real moments on plutonium, and their order, may be quite different, or they may vanish.", "The magnetic order is undecided, since the lowest states are too close to rank with confidence.", "The gap depends on the order: in r²SCAN+rVV10 and on the same k-points, another state, with opposed spins and no net moment, has a gap that is 0.25 eV wider."], "on_the_method": {"known_error": "We have no test on magnets or on bands as narrow as its electrons' and holes', whose masses depend strongly on the functional, and whose real carriers often hop as small polarons."}}, "run_times": {"this_property": ["r²SCAN+rVV10 single point with band energies, 5 runs (8 atoms, 210 k-points, spin-polarised): from 26 s (bands at 72 k-points) to 57 s (bands at 257 k-points) on 16 vCPUs, summing to 2.9 min.", "BoltzTraP2, band interpolation and Boltzmann transport (8 atoms, 6 bands, 577 irreducible k-points): 8 s on 4 vCPUs (AMD EPYC).", "Together these used 47 vCPU-minutes."]}}